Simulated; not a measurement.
{"formula": "Ba2CuZrSe5", "space_group": "Cmc2_1", "property": "Bader charges", "method": {"name": "r²SCAN+rVV10, with Bader's analysis of the density", "program": "our DFT code", "known_error": "In our tests on over 100 crystals, our DFT code's and VASP's mean charges of an element differed by 0.01 e in the median, and by about 0.3 e at most, in perchlorates, where our DFT code's match a calculation with all the electrons."}, "notes": ["Sites are numbered by element in the order of the structure's list, and are given only where an element's atoms differ by 0.05 e or more.", "A Bader charge is not an oxidation state: in a salt it's usually smaller, and in an alloy it also counts how the atoms share the space.", "Our own script averages the atoms' charges, and gives any maximum of the density on a bond between two like atoms of a non-metal or metalloid to those atoms.", "Electrons between the atoms, as in an electride, count as an atom's unless the density has a maximum there."], "structure": {"cell": {"a": 4.093, "b": 18.345, "c": 12.973}, "sites": [["Ba", "4a", 0, 0.1217, 0], ["Ba", "4a", 0, 0.1227, 0.364], ["Cu", "4a", 0, 0.4366, 0.2623], ["Zr", "4a", 0, 0.1942, 0.676], ["Se", "4a", 0, 0.0444, 0.6691], ["Se", "4a", 0, 0.3024, 0.0372], ["Se", "4a", 0, 0.3053, 0.3187], ["Se", "4a", 0, 0.3384, 0.681], ["Se", "4a", 0, 0.4986, 0.4224]], "relaxed_in": "r²SCAN+rVV10", "starting_structure": "a calculated one from the Alexandria database"}, "values": {"mean_charges_e": {"Ba": 1.43, "Cu": 0.43, "Zr": 2.05, "Se": -1.07}, "charges_of_unlike_sites_e": {"Se1": -0.81, "Se2": -1.17, "Se3": -1.14, "Se4": -1.21, "Se5": -1.01}, "mean_basin_volumes_Å3": {"Ba": 26.0, "Cu": 14.4, "Zr": 13.8, "Se": 32.7}}, "ground_state": {"method": "r²SCAN+rVV10", "program": "our DFT code", "energy_above_hull_meV_per_atom": 54, "magnetic_order": "none"}, "run_times": {"this_property": ["Our DFT code, r²SCAN+rVV10 single point with Bader charges (18 atoms, 180 k-points): 83 s on 16 vCPUs (Intel Xeon)."]}}